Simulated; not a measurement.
{"formula": "PbCuOsO5", "space_group": "C2/c", "property": "band gap", "method": {"name": "HSE06, without phonons or spin–orbit coupling", "program": "dft", "known_error": "In our tests HSE06 left no gap in two magnets that are measured to have one of about 1 eV or more."}, "notes": ["The calculation keeps the crystal's symmetry, so it could miss a gap that needs orbitals or charges to order, or atoms to pair.", "Spin–orbit coupling, which is left out, can open a gap in a partly filled 4d or 5d shell.", "An atomic sphere holds only a third to three quarters of a 4d or 5d ion's spin.", "The remaining notes are on the crystal's structure and ground state.", "r²SCAN binds monovalent Cu in oxides too weakly against divalent Cu and the metal, by about 0.1 eV for each Cu atom in our test against measurement. So it makes Cu₂O unstable against CuO and Cu, though the real one is stable.", "Without a U, r²SCAN can turn an insulating oxide or halide with moments into a metal.", "r²SCAN can give a metal moments that are too large, or that the real one lacks, and can choose the wrong order."], "values": {"band_gap_eV": 0.0, "sizes_of_the_largest_moments_within_atomic_spheres_μB": {"Cu": 0.59, "Os": 0.47, "O": 0.12}}, "structure": {"cell": {"a": 6.895, "b": 9.407, "c": 7.38, "beta": 116.16}, "sites": [["Pb", "4e", 0, 0.3184, 0.25], ["Cu", "4e", 0, 0.6905, 0.25], ["Os", "4a", 0, 0, 0], ["O", "4e", 0, 0.0612, 0.25], ["O", "8f", 0.0905, 0.1934, 0.5879], ["O", "8f", 0.2151, 0.4498, 0.9038]], "relaxed_in": "r²SCAN", "starting_structure": "a calculated one from the Alexandria database"}, "ground_state": {"method": "r²SCAN", "program": "dft", "energy_above_hull_meV_per_atom": 33, "band_gap_eV": 0.0, "band_gap_with_spin_orbit_eV": 0.0, "magnetic_order": "antiferromagnetic"}, "notes_on_the_results": {"notes": ["The valence and conduction bands overlap, by at least 0.21 eV.", "The remaining notes are on the crystal's structure and ground state.", "Spin–orbit coupling takes the ground state's density of states at the Fermi level from 0.10 to 0.16 per eV per atom."]}, "run_times": {"this_property": ["HSE06 single point with band energies, 2 runs (32 atoms, 40 k-points, bands at 10 k-points, spin-polarised): 3.0 to 4.0 min each on 32 vCPUs (Intel Xeon).", "PBEsol+U single point, 6 runs (32 atoms, 8 k-points, spin-polarised): 19 to 35 s each on 4 vCPUs (Intel Xeon), summing to 2.9 min.", "PBEsol+U search for the lowest filling of the orbitals (32 atoms, 8 k-points, spin-polarised, light settings): 4.5 min on 4 vCPUs (Intel Xeon).", "Together these used 4.2 vCPU-hours."]}}